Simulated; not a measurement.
{"formula": "Ba2CaZn3F12", "space_group": "R-3m", "property": "orbital make-up of the electronic states", "method": {"name": "r²SCAN, with Löwdin's projections of the states", "program": "our DFT code", "known_error": "In our tests on 61 crystals, our DFT code and VASP agreed within 0.05 eV on a centre and 1 point on a share nine times in ten, but another choice of orbitals often changes a share by 10 to 60% of itself, and typically moves a centre by 0.1 eV, or by 0.3 for an early metal's d and 0.7 for a metal's p."}, "notes": ["Our DFT code projects the states on free atoms' orbitals, made orthogonal by Löwdin's method, and our own script averages over energy, so counts and shares are approximate.", "A shell's centre is the mean energy of the middle 80% of its filled states, over all its element's atoms, and its marks are the means around their 10% and 90% points. Its count includes its share of the bonds, so a formally empty shell has one too.", "What a shell has below the lowest energy that is counted, as in the 2s bands of N, O and F, is left out, so its count can be short.", "In our tests against measurement (in arXiv:1505.05245 and arXiv:2007.11150), r²SCAN put the d states of Zn and Cd 1.6 to 3.2 eV too high.", "Energies are from the valence-band top, and states are counted down to −12 eV, or −17 for Ba 5p and Zn 3d. A shell may have gaps between its marks, so its centre is a mean and needn't be a level. Weight in a distant band can pull a mark far out, and the centre too.", "The shares of the highest filled and the lowest empty state are means over any states that are degenerate with them. Those within 0.3 eV can differ, since a flatter band nearby can outweigh that state.", "The empty d shells of Ba and Ca are projected on for the shares, and not for the counts.", "The d shells of Ba and Ca are wide enough to take in part of the neighbours' states, so their weight in the filled states can be too high.", "These states are calculated without spin–orbit coupling, which would split Ba 5p.", "The remaining notes are on the crystal's structure and ground state.", "The gap of a halide in r²SCAN is typically 25 to 35% too narrow, by our tests."], "caution": "Some of these results are doubtful; see the notes after them.", "structure": {"cell": {"a": 7.255, "c": 16.894}, "sites": [["Ba", "6c", 0, 0, 0.3879], ["Ca", "3a", 0, 0, 0], ["Zn", "9d", 0.5, 0, 0.5], ["F", "18h", 0.1376, 0.8624, 0.1401], ["F", "18h", 0.1484, 0.8516, 0.7132]], "relaxed_in": "r²SCAN", "starting_structure": "a calculated one from the Alexandria database"}, "values": {"filled_shells": {"Ba 5p": {"electrons_per_atom": 5.9, "centre_eV": -10.27, "lower_mark_eV": -10.5, "upper_mark_eV": -9.4}, "Zn 3d": {"electrons_per_atom": 10.0, "centre_eV": -3.11, "lower_mark_eV": -4.8, "upper_mark_eV": -0.9}, "F 2p": {"electrons_per_atom": 5.8, "centre_eV": -2.77, "lower_mark_eV": -4.8, "upper_mark_eV": -1.2}}, "shares_within_0.3_eV_of_the_valence_band_top_percent": {"F 2p": 57, "Zn 3d": 42, "the rest": 1}, "shares_within_0.3_eV_of_the_conduction_band_bottom_percent": {"F 2p": 5, "Ca 3d": 1, "the rest": 93}, "shares_of_the_highest_filled_state_percent": {"F 2p": 58, "Zn 3d": 42}, "shares_of_the_lowest_empty_state_percent": {"F 2p": 4, "Ca 3d": 1, "the rest": 95}}, "ground_state": {"method": "r²SCAN", "program": "our DFT code", "energy_above_hull_meV_per_atom": 100, "magnetic_order": "none"}, "notes_on_the_results": {"notes": ["The highest energy at which Ba 5p holds most of the states is −10.02 eV, and the next band begins 4.10 eV above that.", "The rest of the states lies in shells that aren't named, such as most elements' outer s, or in no orbital, as between the atoms. At the conduction-band bottom it is so large that the named shells are a poor description. Most metals' empty p shells aren't projected on, so their neighbours' counts and shares take in part of that weight."]}, "run_times": {"this_property": ["Our DFT code, r²SCAN single point with density of states, 2 runs (18 atoms, 5×5×5 k-mesh, 10×10×10 k-mesh for the density of states): 21 s each on 16 vCPUs (AMD EPYC).", "Of these, the runs added for the analysis of the shells (methods run: r²SCAN) used 5.6 vCPU-minutes.", "Of these, the runs added for the analysis of the band edges (methods run: r²SCAN) used 5.6 vCPU-minutes.", "A calculation may also rest on runs that weren't added for it."]}}